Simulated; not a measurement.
{"series": "Single H atoms in oxygen vacancies in amorphous In–Ga–Zn oxides with In:Ga = 1:2", "what_changes": "Zn's share of the cations, and the rate of cooling where the members' names differ in it", "about": "These values are gathered from the members' own records, and the series may have further members that aren't given here. A pair of members is compared in the methods that have both. The methods disagree on it if two put it in opposite orders, each by more than any stated margin, and it's otherwise too close to tell if one is within that margin. Signs are counted likewise. A percentage is null where the mean size is within the margin. Agreement between methods doesn't show that they're right.", "quantities": [{"quantity": "the share of sites that aren't at charge +1 with the Fermi level at the conduction edge, before any hop, in %", "methods_and_checks": ["Plane-wave PAW DFT, in periodic amorphous cells of about 72 metal atoms that a learned potential quenched and r²SCAN relaxed. r²SCAN found the structures, and the hybrids are single points there. DD-PBE0 has 1/ε∞ of exact exchange, and HISS is a double range-separated hybrid. \"HSE06, relaxed\" is no single point, but has each structure converged again in HSE06. At each charge DFT relaxed starting structures about the site, and for a full shell that stayed there a learned potential proposed more. The lowest form at the site was taken, which needn't be the lowest in the cell. Where hops were searched, it then settled, step by step, into any lower minimum that it reaches with its electrons kept, either over less than 0.2 eV or, if that minimum is no hop away, by a way no higher than its lowest hop. Values are for the settled form unless they say otherwise. Only forms with the H on metal were searched, and a hydroxyl beside trapped electrons may lie lower. Further electrons count as the defect's if a metal within 4.2 Å of the H has a good share of them, so their trap may be a new bond beside it. Some starts at −1 moved metals or an O by 1 to 3 Å to make room for one, and how fast such a form arises is unknown. The learned potential followed up only the first round of those starts, and only where that gave a new or lower form. A formation energy has the Fermi level at the conduction edge, counts O from ½O₂ and H from ½H₂ at rest, and has Kumagai and Oba's correction for a charge's images. A level (q/q′) is the Fermi level at which those charges tie. Levels are counted from the same method's conduction edge in the perfect cell, with its atoms at rest, so a negative one is in the gap and a positive one in the band. A site that traps nothing in r²SCAN counts as a donor in the hybrids too, in which no search was made. From each method's conduction edge, 29 levels lay on average 0.57 eV higher in r²SCAN than in the RPA with G₀W₀'s edge, and 0.40 higher in HSE06 (19 and 14% of G₀W₀'s gap). DD-PBE0's and HISS's differed from the RPA's by 2 and 5% of it (root mean squares), though their gaps are 17% wider. In a larger sample r²SCAN's offset from the RPA was about 60% greater in Ga₂O₃ than in In-rich films, and HSE06's 35% (from seven and eight levels), so both probably understate a fall in levels with Ga. Shallow forms may ionise in a larger cell, and are commonest in films with little Ga. We found no measured thermodynamic level or formation energy of this defect in an amorphous film, so those and their trends with composition are unchecked. In crystalline ZnO, r²SCAN makes H on an O site a shallow donor, as is observed. Five of hydrogen's harmonic wavenumbers in crystalline ZnO and In₂O₃ were 5.3% from measured ones in r²SCAN (root mean square, with the stretches' anharmonicity taken out), which just misses our bar of 5%. This defect's two were 8% low and 5% high. HSE06's gap of amorphous InGaZnO₄ is 21% under measured ones, and DD-PBE0's and HISS's are 8 to 9% over."], "members": [{"member": "In:Ga:Zn = 1:2:0, cooled at 10 K/ps", "note": "Of 24 sites.", "r²SCAN": 0.0, "HSE06": 4.0, "DD-PBE0": 38.0, "HISS": 29.0}, {"member": "In:Ga:Zn = 1:2:1, cooled at 10 K/ps", "note": "Of 24 sites.", "r²SCAN": 4.0, "HSE06": 4.0, "DD-PBE0": 33.0, "HISS": 29.0}], "agreement": {"margin": 14.0, "all methods": {"on_each_member's_sign": {"agree": 0, "disagree": 0, "too_close_to_tell": 2}, "on_each_pair's_order": {"agree": 0, "disagree": 0, "too_close_to_tell": 1}}, "HSE06 against r²SCAN": {"on_each_member's_sign": {"agree": 0, "disagree": 0, "too_close_to_tell": 2}, "on_each_pair's_order": {"agree": 0, "disagree": 0, "too_close_to_tell": 1}, "mean_difference": 2.0, "mean_absolute_difference_as_percent_of_the_mean_size": null, "mean_absolute_difference_in_changes_between_members_as_percent_of_their_mean_size": null}, "DD-PBE0 against r²SCAN": {"on_each_member's_sign": {"agree": 0, "disagree": 0, "too_close_to_tell": 2}, "on_each_pair's_order": {"agree": 0, "disagree": 0, "too_close_to_tell": 1}, "mean_difference": 33.5, "mean_absolute_difference_as_percent_of_the_mean_size": null, "mean_absolute_difference_in_changes_between_members_as_percent_of_their_mean_size": null}, "HISS against r²SCAN": {"on_each_member's_sign": {"agree": 0, "disagree": 0, "too_close_to_tell": 2}, "on_each_pair's_order": {"agree": 0, "disagree": 0, "too_close_to_tell": 1}, "mean_difference": 27.0, "mean_absolute_difference_as_percent_of_the_mean_size": null, "mean_absolute_difference_in_changes_between_members_as_percent_of_their_mean_size": null}}}, {"quantity": "the mean over sites of the level (+1/−1) from the conduction edge, in eV", "methods_and_checks": ["Plane-wave PAW DFT, in periodic amorphous cells of about 72 metal atoms that a learned potential quenched and r²SCAN relaxed. r²SCAN found the structures, and the hybrids are single points there. DD-PBE0 has 1/ε∞ of exact exchange, and HISS is a double range-separated hybrid. \"HSE06, relaxed\" is no single point, but has each structure converged again in HSE06. At each charge DFT relaxed starting structures about the site, and for a full shell that stayed there a learned potential proposed more. The lowest form at the site was taken, which needn't be the lowest in the cell. Where hops were searched, it then settled, step by step, into any lower minimum that it reaches with its electrons kept, either over less than 0.2 eV or, if that minimum is no hop away, by a way no higher than its lowest hop. Values are for the settled form unless they say otherwise. Only forms with the H on metal were searched, and a hydroxyl beside trapped electrons may lie lower. Further electrons count as the defect's if a metal within 4.2 Å of the H has a good share of them, so their trap may be a new bond beside it. Some starts at −1 moved metals or an O by 1 to 3 Å to make room for one, and how fast such a form arises is unknown. The learned potential followed up only the first round of those starts, and only where that gave a new or lower form. A formation energy has the Fermi level at the conduction edge, counts O from ½O₂ and H from ½H₂ at rest, and has Kumagai and Oba's correction for a charge's images. A level (q/q′) is the Fermi level at which those charges tie. Levels are counted from the same method's conduction edge in the perfect cell, with its atoms at rest, so a negative one is in the gap and a positive one in the band. A site that has no such form, as one that traps nothing, has no value. Two sites of a cell that give the same values, as where they lead to one form, count once. The methods share their sites, so they can agree on a difference that is only the sites' scatter, and the margin is only about one standard error of a difference. From each method's conduction edge, 29 levels lay on average 0.57 eV higher in r²SCAN than in the RPA with G₀W₀'s edge, and 0.40 higher in HSE06 (19 and 14% of G₀W₀'s gap). DD-PBE0's and HISS's differed from the RPA's by 2 and 5% of it (root mean squares), though their gaps are 17% wider. In a larger sample r²SCAN's offset from the RPA was about 60% greater in Ga₂O₃ than in In-rich films, and HSE06's 35% (from seven and eight levels), so both probably understate a fall in levels with Ga. Shallow forms may ionise in a larger cell, and are commonest in films with little Ga. We found no measured thermodynamic level or formation energy of this defect in an amorphous film, so those and their trends with composition are unchecked. In crystalline ZnO, r²SCAN makes H on an O site a shallow donor, as is observed. Five of hydrogen's harmonic wavenumbers in crystalline ZnO and In₂O₃ were 5.3% from measured ones in r²SCAN (root mean square, with the stretches' anharmonicity taken out), which just misses our bar of 5%. This defect's two were 8% low and 5% high. HSE06's gap of amorphous InGaZnO₄ is 21% under measured ones, and DD-PBE0's and HISS's are 8 to 9% over."], "members": [{"member": "In:Ga:Zn = 1:2:0, cooled at 10 K/ps", "note": "Over 21 of 24 sites, with a standard error of about 0.05. At 1 of the film's sites the form at charge −1 lies over 1 eV above another trap that its search found, and such sites raise the mean. At 3 of those 21 sites it rests on a form that is shallow in r²SCAN, with a filled level over the conduction edge or within 0.3 eV of it, and half or more of such forms ionised in a larger cell.", "r²SCAN": 0.66, "HSE06": 0.45, "DD-PBE0": 0.03, "HISS": 0.14, "HSE06, relaxed": 0.41}, {"member": "In:Ga:Zn = 1:2:1, cooled at 10 K/ps", "note": "Over 23 of 24 sites, with a standard error of about 0.07. At 7 of those 23 sites it rests on a form that is shallow in r²SCAN, with a filled level over the conduction edge or within 0.3 eV of it, and half or more of such forms ionised in a larger cell.", "r²SCAN": 0.71, "HSE06": 0.5, "DD-PBE0": 0.07, "HISS": 0.21, "HSE06, relaxed": 0.46}], "agreement": {"margin": 0.09, "all methods": {"on_each_member's_sign": {"agree": 0, "disagree": 0, "too_close_to_tell": 2}, "on_each_pair's_order": {"agree": 0, "disagree": 0, "too_close_to_tell": 1}}, "HSE06 against r²SCAN": {"on_each_member's_sign": {"agree": 2, "disagree": 0}, "on_each_pair's_order": {"agree": 0, "disagree": 0, "too_close_to_tell": 1}, "mean_difference": -0.21, "mean_absolute_difference_as_percent_of_the_mean_size": 30.7, "mean_absolute_difference_in_changes_between_members_as_percent_of_their_mean_size": null}, "DD-PBE0 against r²SCAN": {"on_each_member's_sign": {"agree": 0, "disagree": 0, "too_close_to_tell": 2}, "on_each_pair's_order": {"agree": 0, "disagree": 0, "too_close_to_tell": 1}, "mean_difference": -0.635, "mean_absolute_difference_as_percent_of_the_mean_size": 92.7, "mean_absolute_difference_in_changes_between_members_as_percent_of_their_mean_size": null}, "HISS against r²SCAN": {"on_each_member's_sign": {"agree": 2, "disagree": 0}, "on_each_pair's_order": {"agree": 0, "disagree": 0, "too_close_to_tell": 1}, "mean_difference": -0.51, "mean_absolute_difference_as_percent_of_the_mean_size": 74.5, "mean_absolute_difference_in_changes_between_members_as_percent_of_their_mean_size": null}, "HSE06, relaxed against r²SCAN": {"on_each_member's_sign": {"agree": 2, "disagree": 0}, "on_each_pair's_order": {"agree": 0, "disagree": 0, "too_close_to_tell": 1}, "mean_difference": -0.25, "mean_absolute_difference_as_percent_of_the_mean_size": 36.5, "mean_absolute_difference_in_changes_between_members_as_percent_of_their_mean_size": null}}}, {"quantity": "the mean over sites of the level (+1/−1) from the conduction edge once each charge has made the most downhill of its lowest few hops, if any, in eV", "methods_and_checks": ["Plane-wave PAW DFT, in periodic amorphous cells of about 72 metal atoms that a learned potential quenched and r²SCAN relaxed. r²SCAN found the structures, and the hybrids are single points there. DD-PBE0 has 1/ε∞ of exact exchange, and HISS is a double range-separated hybrid. \"HSE06, relaxed\" is no single point, but has each structure converged again in HSE06. At each charge DFT relaxed starting structures about the site, and for a full shell that stayed there a learned potential proposed more. The lowest form at the site was taken, which needn't be the lowest in the cell. Where hops were searched, it then settled, step by step, into any lower minimum that it reaches with its electrons kept, either over less than 0.2 eV or, if that minimum is no hop away, by a way no higher than its lowest hop. Values are for the settled form unless they say otherwise. Only forms with the H on metal were searched, and a hydroxyl beside trapped electrons may lie lower. Further electrons count as the defect's if a metal within 4.2 Å of the H has a good share of them, so their trap may be a new bond beside it. Some starts at −1 moved metals or an O by 1 to 3 Å to make room for one, and how fast such a form arises is unknown. The learned potential followed up only the first round of those starts, and only where that gave a new or lower form. A formation energy has the Fermi level at the conduction edge, counts O from ½O₂ and H from ½H₂ at rest, and has Kumagai and Oba's correction for a charge's images. A level (q/q′) is the Fermi level at which those charges tie. Levels are counted from the same method's conduction edge in the perfect cell, with its atoms at rest, so a negative one is in the gap and a positive one in the band. A site that has no such form, as one that traps nothing, has no value. Two sites of a cell that give the same values, as where they lead to one form, count once. The methods share their sites, so they can agree on a difference that is only the sites' scatter, and the margin is only about one standard error of a difference. From each method's conduction edge, 29 levels lay on average 0.57 eV higher in r²SCAN than in the RPA with G₀W₀'s edge, and 0.40 higher in HSE06 (19 and 14% of G₀W₀'s gap). DD-PBE0's and HISS's differed from the RPA's by 2 and 5% of it (root mean squares), though their gaps are 17% wider. In a larger sample r²SCAN's offset from the RPA was about 60% greater in Ga₂O₃ than in In-rich films, and HSE06's 35% (from seven and eight levels), so both probably understate a fall in levels with Ga. Shallow forms may ionise in a larger cell, and are commonest in films with little Ga. We found no measured thermodynamic level or formation energy of this defect in an amorphous film, so those and their trends with composition are unchecked. In crystalline ZnO, r²SCAN makes H on an O site a shallow donor, as is observed. Five of hydrogen's harmonic wavenumbers in crystalline ZnO and In₂O₃ were 5.3% from measured ones in r²SCAN (root mean square, with the stretches' anharmonicity taken out), which just misses our bar of 5%. This defect's two were 8% low and 5% high. HSE06's gap of amorphous InGaZnO₄ is 21% under measured ones, and DD-PBE0's and HISS's are 8 to 9% over."], "members": [{"member": "In:Ga:Zn = 1:2:0, cooled at 10 K/ps", "note": "Over 22 of 24 sites, with a standard error of about 0.05. At 1 of the film's sites the form at charge −1 lies over 1 eV above another trap that its search found, and such sites raise the mean. At 3 of those 22 sites it rests on a form that is shallow in r²SCAN, with a filled level over the conduction edge or within 0.3 eV of it, and half or more of such forms ionised in a larger cell.", "r²SCAN": 0.75, "HSE06": 0.56, "DD-PBE0": 0.13, "HISS": 0.23, "HSE06, relaxed": 0.52}, {"member": "In:Ga:Zn = 1:2:1, cooled at 10 K/ps", "note": "Over 23 of 24 sites, with a standard error of about 0.06. At 7 of those 23 sites it rests on a form that is shallow in r²SCAN, with a filled level over the conduction edge or within 0.3 eV of it, and half or more of such forms ionised in a larger cell.", "r²SCAN": 0.8, "HSE06": 0.61, "DD-PBE0": 0.18, "HISS": 0.31, "HSE06, relaxed": 0.58}], "agreement": {"margin": 0.08, "all methods": {"on_each_member's_sign": {"agree": 2, "disagree": 0}, "on_each_pair's_order": {"agree": 0, "disagree": 0, "too_close_to_tell": 1}}, "HSE06 against r²SCAN": {"on_each_member's_sign": {"agree": 2, "disagree": 0}, "on_each_pair's_order": {"agree": 0, "disagree": 0, "too_close_to_tell": 1}, "mean_difference": -0.19, "mean_absolute_difference_as_percent_of_the_mean_size": 24.5, "mean_absolute_difference_in_changes_between_members_as_percent_of_their_mean_size": null}, "DD-PBE0 against r²SCAN": {"on_each_member's_sign": {"agree": 2, "disagree": 0}, "on_each_pair's_order": {"agree": 0, "disagree": 0, "too_close_to_tell": 1}, "mean_difference": -0.62, "mean_absolute_difference_as_percent_of_the_mean_size": 80.0, "mean_absolute_difference_in_changes_between_members_as_percent_of_their_mean_size": null}, "HISS against r²SCAN": {"on_each_member's_sign": {"agree": 2, "disagree": 0}, "on_each_pair's_order": {"agree": 0, "disagree": 0, "too_close_to_tell": 1}, "mean_difference": -0.505, "mean_absolute_difference_as_percent_of_the_mean_size": 65.2, "mean_absolute_difference_in_changes_between_members_as_percent_of_their_mean_size": null}, "HSE06, relaxed against r²SCAN": {"on_each_member's_sign": {"agree": 2, "disagree": 0}, "on_each_pair's_order": {"agree": 0, "disagree": 0, "too_close_to_tell": 1}, "mean_difference": -0.225, "mean_absolute_difference_as_percent_of_the_mean_size": 29.0, "mean_absolute_difference_in_changes_between_members_as_percent_of_their_mean_size": null}}}, {"quantity": "the mean over sites of the formation energy at charge +1, in eV", "methods_and_checks": ["Plane-wave PAW DFT, in periodic amorphous cells of about 72 metal atoms that a learned potential quenched and r²SCAN relaxed. r²SCAN found the structures, and the hybrids are single points there. DD-PBE0 has 1/ε∞ of exact exchange, and HISS is a double range-separated hybrid. \"HSE06, relaxed\" is no single point, but has each structure converged again in HSE06. At each charge DFT relaxed starting structures about the site, and for a full shell that stayed there a learned potential proposed more. The lowest form at the site was taken, which needn't be the lowest in the cell. Where hops were searched, it then settled, step by step, into any lower minimum that it reaches with its electrons kept, either over less than 0.2 eV or, if that minimum is no hop away, by a way no higher than its lowest hop. Values are for the settled form unless they say otherwise. Only forms with the H on metal were searched, and a hydroxyl beside trapped electrons may lie lower. Further electrons count as the defect's if a metal within 4.2 Å of the H has a good share of them, so their trap may be a new bond beside it. Some starts at −1 moved metals or an O by 1 to 3 Å to make room for one, and how fast such a form arises is unknown. The learned potential followed up only the first round of those starts, and only where that gave a new or lower form. A formation energy has the Fermi level at the conduction edge, counts O from ½O₂ and H from ½H₂ at rest, and has Kumagai and Oba's correction for a charge's images. A level (q/q′) is the Fermi level at which those charges tie. Levels are counted from the same method's conduction edge in the perfect cell, with its atoms at rest, so a negative one is in the gap and a positive one in the band. A site that has no such form, as one that traps nothing, has no value. Two sites of a cell that give the same values, as where they lead to one form, count once. The methods share their sites, so they can agree on a difference that is only the sites' scatter, and the margin is only about one standard error of a difference. From each method's conduction edge, 29 levels lay on average 0.57 eV higher in r²SCAN than in the RPA with G₀W₀'s edge, and 0.40 higher in HSE06 (19 and 14% of G₀W₀'s gap). DD-PBE0's and HISS's differed from the RPA's by 2 and 5% of it (root mean squares), though their gaps are 17% wider. In a larger sample r²SCAN's offset from the RPA was about 60% greater in Ga₂O₃ than in In-rich films, and HSE06's 35% (from seven and eight levels), so both probably understate a fall in levels with Ga. Shallow forms may ionise in a larger cell, and are commonest in films with little Ga. We found no measured thermodynamic level or formation energy of this defect in an amorphous film, so those and their trends with composition are unchecked. In crystalline ZnO, r²SCAN makes H on an O site a shallow donor, as is observed. Five of hydrogen's harmonic wavenumbers in crystalline ZnO and In₂O₃ were 5.3% from measured ones in r²SCAN (root mean square, with the stretches' anharmonicity taken out), which just misses our bar of 5%. This defect's two were 8% low and 5% high. HSE06's gap of amorphous InGaZnO₄ is 21% under measured ones, and DD-PBE0's and HISS's are 8 to 9% over."], "members": [{"member": "In:Ga:Zn = 1:2:0, cooled at 10 K/ps", "note": "Over 23 of 24 sites, with a standard error of about 0.08.", "r²SCAN": 3.35, "HSE06": 3.39, "DD-PBE0": 3.85, "HISS": 3.99, "HSE06, relaxed": 3.41}, {"member": "In:Ga:Zn = 1:2:1, cooled at 10 K/ps", "note": "Over 24 of 24 sites, with a standard error of about 0.07.", "r²SCAN": 3.18, "HSE06": 3.24, "DD-PBE0": 3.72, "HISS": 3.85, "HSE06, relaxed": 3.27}], "agreement": {"margin": 0.11, "all methods": {"on_each_member's_sign": {"agree": 2, "disagree": 0}, "on_each_pair's_order": {"agree": 1, "disagree": 0}}, "HSE06 against r²SCAN": {"on_each_member's_sign": {"agree": 2, "disagree": 0}, "on_each_pair's_order": {"agree": 1, "disagree": 0}, "mean_difference": 0.05, "mean_absolute_difference_as_percent_of_the_mean_size": 1.5, "mean_absolute_difference_in_changes_between_members_as_percent_of_their_mean_size": 11.8}, "DD-PBE0 against r²SCAN": {"on_each_member's_sign": {"agree": 2, "disagree": 0}, "on_each_pair's_order": {"agree": 1, "disagree": 0}, "mean_difference": 0.52, "mean_absolute_difference_as_percent_of_the_mean_size": 15.9, "mean_absolute_difference_in_changes_between_members_as_percent_of_their_mean_size": 23.5}, "HISS against r²SCAN": {"on_each_member's_sign": {"agree": 2, "disagree": 0}, "on_each_pair's_order": {"agree": 1, "disagree": 0}, "mean_difference": 0.655, "mean_absolute_difference_as_percent_of_the_mean_size": 20.1, "mean_absolute_difference_in_changes_between_members_as_percent_of_their_mean_size": 17.6}, "HSE06, relaxed against r²SCAN": {"on_each_member's_sign": {"agree": 2, "disagree": 0}, "on_each_pair's_order": {"agree": 1, "disagree": 0}, "mean_difference": 0.075, "mean_absolute_difference_as_percent_of_the_mean_size": 2.3, "mean_absolute_difference_in_changes_between_members_as_percent_of_their_mean_size": 17.6}}}, {"quantity": "the mean over sites of the formation energy at charge −1, in eV", "methods_and_checks": ["Plane-wave PAW DFT, in periodic amorphous cells of about 72 metal atoms that a learned potential quenched and r²SCAN relaxed. r²SCAN found the structures, and the hybrids are single points there. DD-PBE0 has 1/ε∞ of exact exchange, and HISS is a double range-separated hybrid. \"HSE06, relaxed\" is no single point, but has each structure converged again in HSE06. At each charge DFT relaxed starting structures about the site, and for a full shell that stayed there a learned potential proposed more. The lowest form at the site was taken, which needn't be the lowest in the cell. Where hops were searched, it then settled, step by step, into any lower minimum that it reaches with its electrons kept, either over less than 0.2 eV or, if that minimum is no hop away, by a way no higher than its lowest hop. Values are for the settled form unless they say otherwise. Only forms with the H on metal were searched, and a hydroxyl beside trapped electrons may lie lower. Further electrons count as the defect's if a metal within 4.2 Å of the H has a good share of them, so their trap may be a new bond beside it. Some starts at −1 moved metals or an O by 1 to 3 Å to make room for one, and how fast such a form arises is unknown. The learned potential followed up only the first round of those starts, and only where that gave a new or lower form. A formation energy has the Fermi level at the conduction edge, counts O from ½O₂ and H from ½H₂ at rest, and has Kumagai and Oba's correction for a charge's images. A level (q/q′) is the Fermi level at which those charges tie. Levels are counted from the same method's conduction edge in the perfect cell, with its atoms at rest, so a negative one is in the gap and a positive one in the band. A site that has no such form, as one that traps nothing, has no value. Two sites of a cell that give the same values, as where they lead to one form, count once. The methods share their sites, so they can agree on a difference that is only the sites' scatter, and the margin is only about one standard error of a difference. From each method's conduction edge, 29 levels lay on average 0.57 eV higher in r²SCAN than in the RPA with G₀W₀'s edge, and 0.40 higher in HSE06 (19 and 14% of G₀W₀'s gap). DD-PBE0's and HISS's differed from the RPA's by 2 and 5% of it (root mean squares), though their gaps are 17% wider. In a larger sample r²SCAN's offset from the RPA was about 60% greater in Ga₂O₃ than in In-rich films, and HSE06's 35% (from seven and eight levels), so both probably understate a fall in levels with Ga. Shallow forms may ionise in a larger cell, and are commonest in films with little Ga. We found no measured thermodynamic level or formation energy of this defect in an amorphous film, so those and their trends with composition are unchecked. In crystalline ZnO, r²SCAN makes H on an O site a shallow donor, as is observed. Five of hydrogen's harmonic wavenumbers in crystalline ZnO and In₂O₃ were 5.3% from measured ones in r²SCAN (root mean square, with the stretches' anharmonicity taken out), which just misses our bar of 5%. This defect's two were 8% low and 5% high. HSE06's gap of amorphous InGaZnO₄ is 21% under measured ones, and DD-PBE0's and HISS's are 8 to 9% over."], "members": [{"member": "In:Ga:Zn = 1:2:0, cooled at 10 K/ps", "note": "Over 22 of 24 sites, with a standard error of about 0.09. At 1 of the film's sites the form at charge −1 lies over 1 eV above another trap that its search found, and such sites raise the mean. At 3 of those 22 sites it rests on a form that is shallow in r²SCAN, with a filled level over the conduction edge or within 0.3 eV of it, and half or more of such forms ionised in a larger cell.", "r²SCAN": 4.65, "HSE06": 4.27, "DD-PBE0": 3.89, "HISS": 4.27, "HSE06, relaxed": 4.23}, {"member": "In:Ga:Zn = 1:2:1, cooled at 10 K/ps", "note": "Over 23 of 24 sites, with a standard error of about 0.10. At 7 of those 23 sites it rests on a form that is shallow in r²SCAN, with a filled level over the conduction edge or within 0.3 eV of it, and half or more of such forms ionised in a larger cell.", "r²SCAN": 4.6, "HSE06": 4.24, "DD-PBE0": 3.86, "HISS": 4.28, "HSE06, relaxed": 4.2}], "agreement": {"margin": 0.14, "all methods": {"on_each_member's_sign": {"agree": 2, "disagree": 0}, "on_each_pair's_order": {"agree": 0, "disagree": 0, "too_close_to_tell": 1}}, "HSE06 against r²SCAN": {"on_each_member's_sign": {"agree": 2, "disagree": 0}, "on_each_pair's_order": {"agree": 0, "disagree": 0, "too_close_to_tell": 1}, "mean_difference": -0.37, "mean_absolute_difference_as_percent_of_the_mean_size": 8.0, "mean_absolute_difference_in_changes_between_members_as_percent_of_their_mean_size": null}, "DD-PBE0 against r²SCAN": {"on_each_member's_sign": {"agree": 2, "disagree": 0}, "on_each_pair's_order": {"agree": 0, "disagree": 0, "too_close_to_tell": 1}, "mean_difference": -0.75, "mean_absolute_difference_as_percent_of_the_mean_size": 16.2, "mean_absolute_difference_in_changes_between_members_as_percent_of_their_mean_size": null}, "HISS against r²SCAN": {"on_each_member's_sign": {"agree": 2, "disagree": 0}, "on_each_pair's_order": {"agree": 0, "disagree": 0, "too_close_to_tell": 1}, "mean_difference": -0.35, "mean_absolute_difference_as_percent_of_the_mean_size": 7.6, "mean_absolute_difference_in_changes_between_members_as_percent_of_their_mean_size": null}, "HSE06, relaxed against r²SCAN": {"on_each_member's_sign": {"agree": 2, "disagree": 0}, "on_each_pair's_order": {"agree": 0, "disagree": 0, "too_close_to_tell": 1}, "mean_difference": -0.41, "mean_absolute_difference_as_percent_of_the_mean_size": 8.9, "mean_absolute_difference_in_changes_between_members_as_percent_of_their_mean_size": null}}}, {"quantity": "the mean over sites of the trapped electrons' Kohn–Sham level, where it's the highest filled one, at charge −1, from the conduction edge, in eV", "methods_and_checks": ["Plane-wave PAW DFT, in periodic amorphous cells of about 72 metal atoms that a learned potential quenched and r²SCAN relaxed. r²SCAN found the structures, and the hybrids are single points there. DD-PBE0 has 1/ε∞ of exact exchange, and HISS is a double range-separated hybrid. \"HSE06, relaxed\" is no single point, but has each structure converged again in HSE06. At each charge DFT relaxed starting structures about the site, and for a full shell that stayed there a learned potential proposed more. The lowest form at the site was taken, which needn't be the lowest in the cell. Where hops were searched, it then settled, step by step, into any lower minimum that it reaches with its electrons kept, either over less than 0.2 eV or, if that minimum is no hop away, by a way no higher than its lowest hop. Values are for the settled form unless they say otherwise. Only forms with the H on metal were searched, and a hydroxyl beside trapped electrons may lie lower. Further electrons count as the defect's if a metal within 4.2 Å of the H has a good share of them, so their trap may be a new bond beside it. Some starts at −1 moved metals or an O by 1 to 3 Å to make room for one, and how fast such a form arises is unknown. The learned potential followed up only the first round of those starts, and only where that gave a new or lower form. A formation energy has the Fermi level at the conduction edge, counts O from ½O₂ and H from ½H₂ at rest, and has Kumagai and Oba's correction for a charge's images. A level (q/q′) is the Fermi level at which those charges tie. Levels are counted from the same method's conduction edge in the perfect cell, with its atoms at rest, so a negative one is in the gap and a positive one in the band. A site that has no such form, as one that traps nothing, has no value. Two sites of a cell that give the same values, as where they lead to one form, count once. The methods share their sites, so they can agree on a difference that is only the sites' scatter, and the margin is only about one standard error of a difference. From each method's conduction edge, 29 levels lay on average 0.57 eV higher in r²SCAN than in the RPA with G₀W₀'s edge, and 0.40 higher in HSE06 (19 and 14% of G₀W₀'s gap). DD-PBE0's and HISS's differed from the RPA's by 2 and 5% of it (root mean squares), though their gaps are 17% wider. In a larger sample r²SCAN's offset from the RPA was about 60% greater in Ga₂O₃ than in In-rich films, and HSE06's 35% (from seven and eight levels), so both probably understate a fall in levels with Ga. Shallow forms may ionise in a larger cell, and are commonest in films with little Ga. We found no measured thermodynamic level or formation energy of this defect in an amorphous film, so those and their trends with composition are unchecked. In crystalline ZnO, r²SCAN makes H on an O site a shallow donor, as is observed. Five of hydrogen's harmonic wavenumbers in crystalline ZnO and In₂O₃ were 5.3% from measured ones in r²SCAN (root mean square, with the stretches' anharmonicity taken out), which just misses our bar of 5%. This defect's two were 8% low and 5% high. HSE06's gap of amorphous InGaZnO₄ is 21% under measured ones, and DD-PBE0's and HISS's are 8 to 9% over."], "members": [{"member": "In:Ga:Zn = 1:2:0, cooled at 10 K/ps", "note": "Over 22 of 24 sites, with a standard error of about 0.10. It leaves out any site whose level is buried in the valence band in one of these methods, and so may be too shallow. At 3 of those 22 sites it rests on a form that is shallow in r²SCAN, with a filled level over the conduction edge or within 0.3 eV of it, and half or more of such forms ionised in a larger cell.", "r²SCAN": -0.69, "HSE06": -1.33, "DD-PBE0": -2.25, "HISS": -1.91, "HSE06, relaxed": -1.37}, {"member": "In:Ga:Zn = 1:2:1, cooled at 10 K/ps", "note": "Over 23 of 24 sites, with a standard error of about 0.08. It leaves out any site whose level is buried in the valence band in one of these methods, and so may be too shallow. At 7 of those 23 sites it rests on a form that is shallow in r²SCAN, with a filled level over the conduction edge or within 0.3 eV of it, and half or more of such forms ionised in a larger cell.", "r²SCAN": -0.58, "HSE06": -1.23, "DD-PBE0": -2.18, "HISS": -1.79, "HSE06, relaxed": -1.28}], "agreement": {"margin": 0.14, "all methods": {"on_each_member's_sign": {"agree": 2, "disagree": 0}, "on_each_pair's_order": {"agree": 0, "disagree": 0, "too_close_to_tell": 1}}, "HSE06 against r²SCAN": {"on_each_member's_sign": {"agree": 2, "disagree": 0}, "on_each_pair's_order": {"agree": 0, "disagree": 0, "too_close_to_tell": 1}, "mean_difference": -0.645, "mean_absolute_difference_as_percent_of_the_mean_size": 101.6, "mean_absolute_difference_in_changes_between_members_as_percent_of_their_mean_size": null}, "DD-PBE0 against r²SCAN": {"on_each_member's_sign": {"agree": 2, "disagree": 0}, "on_each_pair's_order": {"agree": 0, "disagree": 0, "too_close_to_tell": 1}, "mean_difference": -1.58, "mean_absolute_difference_as_percent_of_the_mean_size": 248.8, "mean_absolute_difference_in_changes_between_members_as_percent_of_their_mean_size": null}, "HISS against r²SCAN": {"on_each_member's_sign": {"agree": 2, "disagree": 0}, "on_each_pair's_order": {"agree": 0, "disagree": 0, "too_close_to_tell": 1}, "mean_difference": -1.21, "mean_absolute_difference_as_percent_of_the_mean_size": 191.3, "mean_absolute_difference_in_changes_between_members_as_percent_of_their_mean_size": null}, "HSE06, relaxed against r²SCAN": {"on_each_member's_sign": {"agree": 2, "disagree": 0}, "on_each_pair's_order": {"agree": 0, "disagree": 0, "too_close_to_tell": 1}, "mean_difference": -0.69, "mean_absolute_difference_as_percent_of_the_mean_size": 108.7, "mean_absolute_difference_in_changes_between_members_as_percent_of_their_mean_size": null}}}, {"quantity": "the mean over sites of the energy of filling the same site's vacancy from H₂, from charge 0 to +1, for each H and with electrons at the conduction edge, in eV", "methods_and_checks": ["Plane-wave PAW DFT, in periodic amorphous cells of about 72 metal atoms that a learned potential quenched and r²SCAN relaxed. r²SCAN found the structures, and the hybrids are single points there. DD-PBE0 has 1/ε∞ of exact exchange, and HISS is a double range-separated hybrid. \"HSE06, relaxed\" is no single point, but has each structure converged again in HSE06. At each charge DFT relaxed starting structures about the site, and for a full shell that stayed there a learned potential proposed more. The lowest form at the site was taken, which needn't be the lowest in the cell. Where hops were searched, it then settled, step by step, into any lower minimum that it reaches with its electrons kept, either over less than 0.2 eV or, if that minimum is no hop away, by a way no higher than its lowest hop. Values are for the settled form unless they say otherwise. Only forms with the H on metal were searched, and a hydroxyl beside trapped electrons may lie lower. Further electrons count as the defect's if a metal within 4.2 Å of the H has a good share of them, so their trap may be a new bond beside it. Some starts at −1 moved metals or an O by 1 to 3 Å to make room for one, and how fast such a form arises is unknown. The learned potential followed up only the first round of those starts, and only where that gave a new or lower form. A formation energy has the Fermi level at the conduction edge, counts O from ½O₂ and H from ½H₂ at rest, and has Kumagai and Oba's correction for a charge's images. A level (q/q′) is the Fermi level at which those charges tie. Levels are counted from the same method's conduction edge in the perfect cell, with its atoms at rest, so a negative one is in the gap and a positive one in the band. A site that has no such form, as one that traps nothing, has no value. Two sites of a cell that give the same values, as where they lead to one form, count once. The methods share their sites, so they can agree on a difference that is only the sites' scatter, and the margin is only about one standard error of a difference. From each method's conduction edge, 29 levels lay on average 0.57 eV higher in r²SCAN than in the RPA with G₀W₀'s edge, and 0.40 higher in HSE06 (19 and 14% of G₀W₀'s gap). DD-PBE0's and HISS's differed from the RPA's by 2 and 5% of it (root mean squares), though their gaps are 17% wider. In a larger sample r²SCAN's offset from the RPA was about 60% greater in Ga₂O₃ than in In-rich films, and HSE06's 35% (from seven and eight levels), so both probably understate a fall in levels with Ga. Shallow forms may ionise in a larger cell, and are commonest in films with little Ga. We found no measured thermodynamic level or formation energy of this defect in an amorphous film, so those and their trends with composition are unchecked. In crystalline ZnO, r²SCAN makes H on an O site a shallow donor, as is observed. Five of hydrogen's harmonic wavenumbers in crystalline ZnO and In₂O₃ were 5.3% from measured ones in r²SCAN (root mean square, with the stretches' anharmonicity taken out), which just misses our bar of 5%. This defect's two were 8% low and 5% high. HSE06's gap of amorphous InGaZnO₄ is 21% under measured ones, and DD-PBE0's and HISS's are 8 to 9% over."], "members": [{"member": "In:Ga:Zn = 1:2:0, cooled at 10 K/ps", "note": "Over 22 of 24 sites, with a standard error of about 0.09.", "r²SCAN": -0.47, "HSE06": -0.22, "DD-PBE0": 0.16, "HISS": -0.05, "HSE06, relaxed": -0.19}, {"member": "In:Ga:Zn = 1:2:1, cooled at 10 K/ps", "note": "Over 20 of 24 sites, with a standard error of about 0.08.", "r²SCAN": -0.55, "HSE06": -0.3, "DD-PBE0": 0.1, "HISS": -0.1, "HSE06, relaxed": -0.26}], "agreement": {"margin": 0.13, "all methods": {"on_each_member's_sign": {"agree": 0, "disagree": 1, "too_close_to_tell": 1}, "on_each_pair's_order": {"agree": 0, "disagree": 0, "too_close_to_tell": 1}}, "HSE06 against r²SCAN": {"on_each_member's_sign": {"agree": 2, "disagree": 0}, "on_each_pair's_order": {"agree": 0, "disagree": 0, "too_close_to_tell": 1}, "mean_difference": 0.25, "mean_absolute_difference_as_percent_of_the_mean_size": 49.0, "mean_absolute_difference_in_changes_between_members_as_percent_of_their_mean_size": null}, "DD-PBE0 against r²SCAN": {"on_each_member's_sign": {"agree": 0, "disagree": 1, "too_close_to_tell": 1}, "on_each_pair's_order": {"agree": 0, "disagree": 0, "too_close_to_tell": 1}, "mean_difference": 0.64, "mean_absolute_difference_as_percent_of_the_mean_size": 125.5, "mean_absolute_difference_in_changes_between_members_as_percent_of_their_mean_size": null}, "HISS against r²SCAN": {"on_each_member's_sign": {"agree": 0, "disagree": 0, "too_close_to_tell": 2}, "on_each_pair's_order": {"agree": 0, "disagree": 0, "too_close_to_tell": 1}, "mean_difference": 0.435, "mean_absolute_difference_as_percent_of_the_mean_size": 85.3, "mean_absolute_difference_in_changes_between_members_as_percent_of_their_mean_size": null}, "HSE06, relaxed against r²SCAN": {"on_each_member's_sign": {"agree": 2, "disagree": 0}, "on_each_pair's_order": {"agree": 0, "disagree": 0, "too_close_to_tell": 1}, "mean_difference": 0.285, "mean_absolute_difference_as_percent_of_the_mean_size": 55.9, "mean_absolute_difference_in_changes_between_members_as_percent_of_their_mean_size": null}}}, {"quantity": "the mean over sites of the energy of filling the same site's vacancy from H₂, from charge +2 to +1, for each H and with electrons at the conduction edge, in eV", "methods_and_checks": ["Plane-wave PAW DFT, in periodic amorphous cells of about 72 metal atoms that a learned potential quenched and r²SCAN relaxed. r²SCAN found the structures, and the hybrids are single points there. DD-PBE0 has 1/ε∞ of exact exchange, and HISS is a double range-separated hybrid. \"HSE06, relaxed\" is no single point, but has each structure converged again in HSE06. At each charge DFT relaxed starting structures about the site, and for a full shell that stayed there a learned potential proposed more. The lowest form at the site was taken, which needn't be the lowest in the cell. Where hops were searched, it then settled, step by step, into any lower minimum that it reaches with its electrons kept, either over less than 0.2 eV or, if that minimum is no hop away, by a way no higher than its lowest hop. Values are for the settled form unless they say otherwise. Only forms with the H on metal were searched, and a hydroxyl beside trapped electrons may lie lower. Further electrons count as the defect's if a metal within 4.2 Å of the H has a good share of them, so their trap may be a new bond beside it. Some starts at −1 moved metals or an O by 1 to 3 Å to make room for one, and how fast such a form arises is unknown. The learned potential followed up only the first round of those starts, and only where that gave a new or lower form. A formation energy has the Fermi level at the conduction edge, counts O from ½O₂ and H from ½H₂ at rest, and has Kumagai and Oba's correction for a charge's images. A level (q/q′) is the Fermi level at which those charges tie. Levels are counted from the same method's conduction edge in the perfect cell, with its atoms at rest, so a negative one is in the gap and a positive one in the band. A site that has no such form, as one that traps nothing, has no value. Two sites of a cell that give the same values, as where they lead to one form, count once. The methods share their sites, so they can agree on a difference that is only the sites' scatter, and the margin is only about one standard error of a difference. From each method's conduction edge, 29 levels lay on average 0.57 eV higher in r²SCAN than in the RPA with G₀W₀'s edge, and 0.40 higher in HSE06 (19 and 14% of G₀W₀'s gap). DD-PBE0's and HISS's differed from the RPA's by 2 and 5% of it (root mean squares), though their gaps are 17% wider. In a larger sample r²SCAN's offset from the RPA was about 60% greater in Ga₂O₃ than in In-rich films, and HSE06's 35% (from seven and eight levels), so both probably understate a fall in levels with Ga. Shallow forms may ionise in a larger cell, and are commonest in films with little Ga. We found no measured thermodynamic level or formation energy of this defect in an amorphous film, so those and their trends with composition are unchecked. In crystalline ZnO, r²SCAN makes H on an O site a shallow donor, as is observed. Five of hydrogen's harmonic wavenumbers in crystalline ZnO and In₂O₃ were 5.3% from measured ones in r²SCAN (root mean square, with the stretches' anharmonicity taken out), which just misses our bar of 5%. This defect's two were 8% low and 5% high. HSE06's gap of amorphous InGaZnO₄ is 21% under measured ones, and DD-PBE0's and HISS's are 8 to 9% over."], "members": [{"member": "In:Ga:Zn = 1:2:0, cooled at 10 K/ps", "note": "Over 22 of 24 sites, with a standard error of about 0.13.", "r²SCAN": -0.48, "HSE06": -0.66, "DD-PBE0": -1.13, "HISS": -1.17, "HSE06, relaxed": -0.69}, {"member": "In:Ga:Zn = 1:2:1, cooled at 10 K/ps", "note": "Over 19 of 24 sites, with a standard error of about 0.12.", "r²SCAN": -0.54, "HSE06": -0.74, "DD-PBE0": -1.21, "HISS": -1.2, "HSE06, relaxed": -0.77}], "agreement": {"margin": 0.18, "all methods": {"on_each_member's_sign": {"agree": 2, "disagree": 0}, "on_each_pair's_order": {"agree": 0, "disagree": 0, "too_close_to_tell": 1}}, "HSE06 against r²SCAN": {"on_each_member's_sign": {"agree": 2, "disagree": 0}, "on_each_pair's_order": {"agree": 0, "disagree": 0, "too_close_to_tell": 1}, "mean_difference": -0.19, "mean_absolute_difference_as_percent_of_the_mean_size": 37.3, "mean_absolute_difference_in_changes_between_members_as_percent_of_their_mean_size": null}, "DD-PBE0 against r²SCAN": {"on_each_member's_sign": {"agree": 2, "disagree": 0}, "on_each_pair's_order": {"agree": 0, "disagree": 0, "too_close_to_tell": 1}, "mean_difference": -0.66, "mean_absolute_difference_as_percent_of_the_mean_size": 129.4, "mean_absolute_difference_in_changes_between_members_as_percent_of_their_mean_size": null}, "HISS against r²SCAN": {"on_each_member's_sign": {"agree": 2, "disagree": 0}, "on_each_pair's_order": {"agree": 0, "disagree": 0, "too_close_to_tell": 1}, "mean_difference": -0.675, "mean_absolute_difference_as_percent_of_the_mean_size": 132.4, "mean_absolute_difference_in_changes_between_members_as_percent_of_their_mean_size": null}, "HSE06, relaxed against r²SCAN": {"on_each_member's_sign": {"agree": 2, "disagree": 0}, "on_each_pair's_order": {"agree": 0, "disagree": 0, "too_close_to_tell": 1}, "mean_difference": -0.22, "mean_absolute_difference_as_percent_of_the_mean_size": 43.1, "mean_absolute_difference_in_changes_between_members_as_percent_of_their_mean_size": null}}}, {"quantity": "the mean over sites of the barrier of the lowest hop found at charge +1 (from H on metal to a hydroxyl), in eV", "methods_and_checks": ["Plane-wave PAW DFT, in periodic amorphous cells of about 72 metal atoms that a learned potential quenched and r²SCAN relaxed. r²SCAN found the structures, and the hybrids are single points there. DD-PBE0 has 1/ε∞ of exact exchange, and HISS is a double range-separated hybrid. \"HSE06, relaxed\" is no single point, but has each structure converged again in HSE06. At each charge DFT relaxed starting structures about the site, and for a full shell that stayed there a learned potential proposed more. The lowest form at the site was taken, which needn't be the lowest in the cell. Where hops were searched, it then settled, step by step, into any lower minimum that it reaches with its electrons kept, either over less than 0.2 eV or, if that minimum is no hop away, by a way no higher than its lowest hop. Values are for the settled form unless they say otherwise. Only forms with the H on metal were searched, and a hydroxyl beside trapped electrons may lie lower. Further electrons count as the defect's if a metal within 4.2 Å of the H has a good share of them, so their trap may be a new bond beside it. Some starts at −1 moved metals or an O by 1 to 3 Å to make room for one, and how fast such a form arises is unknown. The learned potential followed up only the first round of those starts, and only where that gave a new or lower form. A hop moves an O or H by over 1.5 Å to another site, or changes what an H is bonded to. It keeps any trapped electrons at every minimum and saddle on its way, and in r²SCAN has a barrier back of at least 0.15 eV. Its barrier is r²SCAN's highest saddle over the start, with no zero-point energy or correction for images. Where it has several, those within 0.1 eV of that one were tested too, and some lower ones, as where its prefactor is large. Its rate adds the waiting time over any of them that lengthens the wait by a quarter or more in some method. An untested one may still be the slowest. A rate is along that one way, and counts no time in any minimum but the start. A hop's end may fall further. A single hop may be undone, so these aren't the activation energies of diffusion. A hop is a site's lowest of its sort in r²SCAN, even where the defect would sooner ionise. A site has no value where none of that sort was converged, and may have none where its search suggests a lower one, so those that have one needn't be typical. Nor has it one in a method in which the hop is shallow, with a filled level at its start or a counted saddle over the conduction edge or within 0.3 eV of it. Two sites of a cell that give the same values, as where they lead to one form, count once. The methods share their sites, so they can agree on a difference that is only the sites' scatter, and the margin is only about one standard error of a difference. Against the RPA at the same structures, 36 barriers of defects with H were on average 12% lower in r²SCAN, and 7 to 8% in HSE06 and DD-PBE0, while HISS's scattered by 12%. For 24 of bare vacancies, the root mean square difference was 5% in HSE06 and DD-PBE0, 10% in r²SCAN and 14% in HISS. Converged again in cells eight times as large, in r²SCAN at the lower cutoff, 61 barriers moved by 0.10 eV (root mean square; 12% of their mean), and most where the defect rearranges the film widely. Nine more had saddles whose filled level lay over r²SCAN's conduction edge or within 0.3 eV of it, and at least four of those ionised. Even with their electrons kept at the defect, the nine fell by 25% on average (17% in HSE06 at those structures), and two by over 75%. We found no measured barrier or rate that is known to be this defect's, so these values are unchecked. Models of films' anneals and transistors' drift that were built on like calculations have missed their tests against measurements."], "members": [{"member": "In:Ga:Zn = 1:2:0, cooled at 10 K/ps", "note": "Over 19 of 24 sites, with a standard error of about 0.06.", "r²SCAN": 1.21, "HSE06": 1.28, "DD-PBE0": 1.33, "HISS": 1.52, "HSE06, relaxed": 1.27}, {"member": "In:Ga:Zn = 1:2:1, cooled at 10 K/ps", "note": "Over 21 of 24 sites, with a standard error of about 0.07. In r²SCAN the defect would probably ionise first at 2 of them.", "r²SCAN": 1.23, "HSE06": 1.28, "DD-PBE0": 1.34, "HISS": 1.5, "HSE06, relaxed": 1.29}], "agreement": {"margin": 0.09, "all methods": {"on_each_member's_sign": {"agree": 2, "disagree": 0}, "on_each_pair's_order": {"agree": 0, "disagree": 0, "too_close_to_tell": 1}}, "HSE06 against r²SCAN": {"on_each_member's_sign": {"agree": 2, "disagree": 0}, "on_each_pair's_order": {"agree": 0, "disagree": 0, "too_close_to_tell": 1}, "mean_difference": 0.06, "mean_absolute_difference_as_percent_of_the_mean_size": 4.9, "mean_absolute_difference_in_changes_between_members_as_percent_of_their_mean_size": null}, "DD-PBE0 against r²SCAN": {"on_each_member's_sign": {"agree": 2, "disagree": 0}, "on_each_pair's_order": {"agree": 0, "disagree": 0, "too_close_to_tell": 1}, "mean_difference": 0.115, "mean_absolute_difference_as_percent_of_the_mean_size": 9.4, "mean_absolute_difference_in_changes_between_members_as_percent_of_their_mean_size": null}, "HISS against r²SCAN": {"on_each_member's_sign": {"agree": 2, "disagree": 0}, "on_each_pair's_order": {"agree": 0, "disagree": 0, "too_close_to_tell": 1}, "mean_difference": 0.29, "mean_absolute_difference_as_percent_of_the_mean_size": 23.8, "mean_absolute_difference_in_changes_between_members_as_percent_of_their_mean_size": null}, "HSE06, relaxed against r²SCAN": {"on_each_member's_sign": {"agree": 2, "disagree": 0}, "on_each_pair's_order": {"agree": 0, "disagree": 0, "too_close_to_tell": 1}, "mean_difference": 0.06, "mean_absolute_difference_as_percent_of_the_mean_size": 4.9, "mean_absolute_difference_in_changes_between_members_as_percent_of_their_mean_size": null}}}, {"quantity": "the mean over sites of log10 of the rate per second of the lowest hop found at charge +1 (from H on metal to a hydroxyl), at 400 °C", "methods_and_checks": ["Plane-wave PAW DFT, in periodic amorphous cells of about 72 metal atoms that a learned potential quenched and r²SCAN relaxed. r²SCAN found the structures, and the hybrids are single points there. DD-PBE0 has 1/ε∞ of exact exchange, and HISS is a double range-separated hybrid. \"HSE06, relaxed\" is no single point, but has each structure converged again in HSE06. At each charge DFT relaxed starting structures about the site, and for a full shell that stayed there a learned potential proposed more. The lowest form at the site was taken, which needn't be the lowest in the cell. Where hops were searched, it then settled, step by step, into any lower minimum that it reaches with its electrons kept, either over less than 0.2 eV or, if that minimum is no hop away, by a way no higher than its lowest hop. Values are for the settled form unless they say otherwise. Only forms with the H on metal were searched, and a hydroxyl beside trapped electrons may lie lower. Further electrons count as the defect's if a metal within 4.2 Å of the H has a good share of them, so their trap may be a new bond beside it. Some starts at −1 moved metals or an O by 1 to 3 Å to make room for one, and how fast such a form arises is unknown. The learned potential followed up only the first round of those starts, and only where that gave a new or lower form. A hop moves an O or H by over 1.5 Å to another site, or changes what an H is bonded to. It keeps any trapped electrons at every minimum and saddle on its way, and in r²SCAN has a barrier back of at least 0.15 eV. Its barrier is r²SCAN's highest saddle over the start, with no zero-point energy or correction for images. Where it has several, those within 0.1 eV of that one were tested too, and some lower ones, as where its prefactor is large. Its rate adds the waiting time over any of them that lengthens the wait by a quarter or more in some method. An untested one may still be the slowest. A rate is along that one way, and counts no time in any minimum but the start. A hop's end may fall further. A single hop may be undone, so these aren't the activation energies of diffusion. A hop is a site's lowest of its sort in r²SCAN, even where the defect would sooner ionise. A site has no value where none of that sort was converged, and may have none where its search suggests a lower one, so those that have one needn't be typical. Nor has it one in a method in which the hop is shallow, with a filled level at its start or a counted saddle over the conduction edge or within 0.3 eV of it. Rates are from harmonic transition-state theory with quantum modes and no thermal expansion, times Skodje and Truhlar's tunnelling factor for a parabolic barrier. A prefactor is one saddle's rate divided by exp(−barrier/kT), so it includes the zero-point energy, which the barrier leaves out. Every method's rate has r²SCAN's prefactor, in which any other mode within 15 cm⁻¹ of zero counts as 15. Two sites of a cell that give the same values, as where they lead to one form, count once. The methods share their sites, so they can agree on a difference that is only the sites' scatter, and the margin is only about one standard error of a difference. Against the RPA at the same structures, 36 barriers of defects with H were on average 12% lower in r²SCAN, and 7 to 8% in HSE06 and DD-PBE0, while HISS's scattered by 12%. For 24 of bare vacancies, the root mean square difference was 5% in HSE06 and DD-PBE0, 10% in r²SCAN and 14% in HISS. Converged again in cells eight times as large, in r²SCAN at the lower cutoff, 61 barriers moved by 0.10 eV (root mean square; 12% of their mean), and most where the defect rearranges the film widely. Nine more had saddles whose filled level lay over r²SCAN's conduction edge or within 0.3 eV of it, and at least four of those ionised. Even with their electrons kept at the defect, the nine fell by 25% on average (17% in HSE06 at those structures), and two by over 75%. We found no measured barrier or rate that is known to be this defect's, so these values are unchecked. Models of films' anneals and transistors' drift that were built on like calculations have missed their tests against measurements."], "members": [{"member": "In:Ga:Zn = 1:2:0, cooled at 10 K/ps", "note": "Over 19 of 24 sites, with a standard error of about 0.41.", "r²SCAN": 5.1, "HSE06": 4.7, "DD-PBE0": 4.3, "HISS": 2.8, "HSE06, relaxed": 4.7}, {"member": "In:Ga:Zn = 1:2:1, cooled at 10 K/ps", "note": "Over 21 of 24 sites, with a standard error of about 0.49. In r²SCAN the defect would probably ionise first at 2 of them.", "r²SCAN": 4.8, "HSE06": 4.5, "DD-PBE0": 4.0, "HISS": 2.8, "HSE06, relaxed": 4.4}], "agreement": {"margin": 0.7, "all methods": {"on_each_member's_sign": {"agree": 2, "disagree": 0}, "on_each_pair's_order": {"agree": 0, "disagree": 0, "too_close_to_tell": 1}}, "HSE06 against r²SCAN": {"on_each_member's_sign": {"agree": 2, "disagree": 0}, "on_each_pair's_order": {"agree": 0, "disagree": 0, "too_close_to_tell": 1}, "mean_difference": -0.35, "mean_absolute_difference_as_percent_of_the_mean_size": 7.1, "mean_absolute_difference_in_changes_between_members_as_percent_of_their_mean_size": null}, "DD-PBE0 against r²SCAN": {"on_each_member's_sign": {"agree": 2, "disagree": 0}, "on_each_pair's_order": {"agree": 0, "disagree": 0, "too_close_to_tell": 1}, "mean_difference": -0.8, "mean_absolute_difference_as_percent_of_the_mean_size": 16.2, "mean_absolute_difference_in_changes_between_members_as_percent_of_their_mean_size": null}, "HISS against r²SCAN": {"on_each_member's_sign": {"agree": 2, "disagree": 0}, "on_each_pair's_order": {"agree": 0, "disagree": 0, "too_close_to_tell": 1}, "mean_difference": -2.15, "mean_absolute_difference_as_percent_of_the_mean_size": 43.4, "mean_absolute_difference_in_changes_between_members_as_percent_of_their_mean_size": null}, "HSE06, relaxed against r²SCAN": {"on_each_member's_sign": {"agree": 2, "disagree": 0}, "on_each_pair's_order": {"agree": 0, "disagree": 0, "too_close_to_tell": 1}, "mean_difference": -0.4, "mean_absolute_difference_as_percent_of_the_mean_size": 8.1, "mean_absolute_difference_in_changes_between_members_as_percent_of_their_mean_size": null}}}, {"quantity": "the mean over sites of the barrier of the lowest hop found at charge +1 (H moves among the metals), in eV", "methods_and_checks": ["Plane-wave PAW DFT, in periodic amorphous cells of about 72 metal atoms that a learned potential quenched and r²SCAN relaxed. r²SCAN found the structures, and the hybrids are single points there. DD-PBE0 has 1/ε∞ of exact exchange, and HISS is a double range-separated hybrid. \"HSE06, relaxed\" is no single point, but has each structure converged again in HSE06. At each charge DFT relaxed starting structures about the site, and for a full shell that stayed there a learned potential proposed more. The lowest form at the site was taken, which needn't be the lowest in the cell. Where hops were searched, it then settled, step by step, into any lower minimum that it reaches with its electrons kept, either over less than 0.2 eV or, if that minimum is no hop away, by a way no higher than its lowest hop. Values are for the settled form unless they say otherwise. Only forms with the H on metal were searched, and a hydroxyl beside trapped electrons may lie lower. Further electrons count as the defect's if a metal within 4.2 Å of the H has a good share of them, so their trap may be a new bond beside it. Some starts at −1 moved metals or an O by 1 to 3 Å to make room for one, and how fast such a form arises is unknown. The learned potential followed up only the first round of those starts, and only where that gave a new or lower form. A hop moves an O or H by over 1.5 Å to another site, or changes what an H is bonded to. It keeps any trapped electrons at every minimum and saddle on its way, and in r²SCAN has a barrier back of at least 0.15 eV. Its barrier is r²SCAN's highest saddle over the start, with no zero-point energy or correction for images. Where it has several, those within 0.1 eV of that one were tested too, and some lower ones, as where its prefactor is large. Its rate adds the waiting time over any of them that lengthens the wait by a quarter or more in some method. An untested one may still be the slowest. A rate is along that one way, and counts no time in any minimum but the start. A hop's end may fall further. A single hop may be undone, so these aren't the activation energies of diffusion. A hop is a site's lowest of its sort in r²SCAN, even where the defect would sooner ionise. A site has no value where none of that sort was converged, and may have none where its search suggests a lower one, so those that have one needn't be typical. Nor has it one in a method in which the hop is shallow, with a filled level at its start or a counted saddle over the conduction edge or within 0.3 eV of it. Two sites of a cell that give the same values, as where they lead to one form, count once. The methods share their sites, so they can agree on a difference that is only the sites' scatter, and the margin is only about one standard error of a difference. Against the RPA at the same structures, 36 barriers of defects with H were on average 12% lower in r²SCAN, and 7 to 8% in HSE06 and DD-PBE0, while HISS's scattered by 12%. For 24 of bare vacancies, the root mean square difference was 5% in HSE06 and DD-PBE0, 10% in r²SCAN and 14% in HISS. Converged again in cells eight times as large, in r²SCAN at the lower cutoff, 61 barriers moved by 0.10 eV (root mean square; 12% of their mean), and most where the defect rearranges the film widely. Nine more had saddles whose filled level lay over r²SCAN's conduction edge or within 0.3 eV of it, and at least four of those ionised. Even with their electrons kept at the defect, the nine fell by 25% on average (17% in HSE06 at those structures), and two by over 75%. We found no measured barrier or rate that is known to be this defect's, so these values are unchecked. Models of films' anneals and transistors' drift that were built on like calculations have missed their tests against measurements."], "members": [{"member": "In:Ga:Zn = 1:2:0, cooled at 10 K/ps", "note": "Over 13 of 24 sites, with a standard error of about 0.21.", "r²SCAN": 1.38, "HSE06": 1.42, "DD-PBE0": 1.44, "HISS": 1.54, "HSE06, relaxed": 1.42}, {"member": "In:Ga:Zn = 1:2:1, cooled at 10 K/ps", "note": "Over 15 of 24 sites, with a standard error of about 0.12. In r²SCAN the defect would probably ionise first at 1 of them.", "r²SCAN": 1.58, "HSE06": 1.61, "DD-PBE0": 1.62, "HISS": 1.69, "HSE06, relaxed": 1.61}], "agreement": {"margin": 0.3, "all methods": {"on_each_member's_sign": {"agree": 2, "disagree": 0}, "on_each_pair's_order": {"agree": 0, "disagree": 0, "too_close_to_tell": 1}}, "HSE06 against r²SCAN": {"on_each_member's_sign": {"agree": 2, "disagree": 0}, "on_each_pair's_order": {"agree": 0, "disagree": 0, "too_close_to_tell": 1}, "mean_difference": 0.035, "mean_absolute_difference_as_percent_of_the_mean_size": 2.4, "mean_absolute_difference_in_changes_between_members_as_percent_of_their_mean_size": null}, "DD-PBE0 against r²SCAN": {"on_each_member's_sign": {"agree": 2, "disagree": 0}, "on_each_pair's_order": {"agree": 0, "disagree": 0, "too_close_to_tell": 1}, "mean_difference": 0.05, "mean_absolute_difference_as_percent_of_the_mean_size": 3.4, "mean_absolute_difference_in_changes_between_members_as_percent_of_their_mean_size": null}, "HISS against r²SCAN": {"on_each_member's_sign": {"agree": 2, "disagree": 0}, "on_each_pair's_order": {"agree": 0, "disagree": 0, "too_close_to_tell": 1}, "mean_difference": 0.135, "mean_absolute_difference_as_percent_of_the_mean_size": 9.1, "mean_absolute_difference_in_changes_between_members_as_percent_of_their_mean_size": null}, "HSE06, relaxed against r²SCAN": {"on_each_member's_sign": {"agree": 2, "disagree": 0}, "on_each_pair's_order": {"agree": 0, "disagree": 0, "too_close_to_tell": 1}, "mean_difference": 0.035, "mean_absolute_difference_as_percent_of_the_mean_size": 2.4, "mean_absolute_difference_in_changes_between_members_as_percent_of_their_mean_size": null}}}, {"quantity": "the mean over sites of log10 of the rate per second of the lowest hop found at charge +1 (H moves among the metals), at 400 °C", "methods_and_checks": ["Plane-wave PAW DFT, in periodic amorphous cells of about 72 metal atoms that a learned potential quenched and r²SCAN relaxed. r²SCAN found the structures, and the hybrids are single points there. DD-PBE0 has 1/ε∞ of exact exchange, and HISS is a double range-separated hybrid. \"HSE06, relaxed\" is no single point, but has each structure converged again in HSE06. At each charge DFT relaxed starting structures about the site, and for a full shell that stayed there a learned potential proposed more. The lowest form at the site was taken, which needn't be the lowest in the cell. Where hops were searched, it then settled, step by step, into any lower minimum that it reaches with its electrons kept, either over less than 0.2 eV or, if that minimum is no hop away, by a way no higher than its lowest hop. Values are for the settled form unless they say otherwise. Only forms with the H on metal were searched, and a hydroxyl beside trapped electrons may lie lower. Further electrons count as the defect's if a metal within 4.2 Å of the H has a good share of them, so their trap may be a new bond beside it. Some starts at −1 moved metals or an O by 1 to 3 Å to make room for one, and how fast such a form arises is unknown. The learned potential followed up only the first round of those starts, and only where that gave a new or lower form. A hop moves an O or H by over 1.5 Å to another site, or changes what an H is bonded to. It keeps any trapped electrons at every minimum and saddle on its way, and in r²SCAN has a barrier back of at least 0.15 eV. Its barrier is r²SCAN's highest saddle over the start, with no zero-point energy or correction for images. Where it has several, those within 0.1 eV of that one were tested too, and some lower ones, as where its prefactor is large. Its rate adds the waiting time over any of them that lengthens the wait by a quarter or more in some method. An untested one may still be the slowest. A rate is along that one way, and counts no time in any minimum but the start. A hop's end may fall further. A single hop may be undone, so these aren't the activation energies of diffusion. A hop is a site's lowest of its sort in r²SCAN, even where the defect would sooner ionise. A site has no value where none of that sort was converged, and may have none where its search suggests a lower one, so those that have one needn't be typical. Nor has it one in a method in which the hop is shallow, with a filled level at its start or a counted saddle over the conduction edge or within 0.3 eV of it. Rates are from harmonic transition-state theory with quantum modes and no thermal expansion, times Skodje and Truhlar's tunnelling factor for a parabolic barrier. A prefactor is one saddle's rate divided by exp(−barrier/kT), so it includes the zero-point energy, which the barrier leaves out. Every method's rate has r²SCAN's prefactor, in which any other mode within 15 cm⁻¹ of zero counts as 15. Two sites of a cell that give the same values, as where they lead to one form, count once. The methods share their sites, so they can agree on a difference that is only the sites' scatter, and the margin is only about one standard error of a difference. Against the RPA at the same structures, 36 barriers of defects with H were on average 12% lower in r²SCAN, and 7 to 8% in HSE06 and DD-PBE0, while HISS's scattered by 12%. For 24 of bare vacancies, the root mean square difference was 5% in HSE06 and DD-PBE0, 10% in r²SCAN and 14% in HISS. Converged again in cells eight times as large, in r²SCAN at the lower cutoff, 61 barriers moved by 0.10 eV (root mean square; 12% of their mean), and most where the defect rearranges the film widely. Nine more had saddles whose filled level lay over r²SCAN's conduction edge or within 0.3 eV of it, and at least four of those ionised. Even with their electrons kept at the defect, the nine fell by 25% on average (17% in HSE06 at those structures), and two by over 75%. We found no measured barrier or rate that is known to be this defect's, so these values are unchecked. Models of films' anneals and transistors' drift that were built on like calculations have missed their tests against measurements."], "members": [{"member": "In:Ga:Zn = 1:2:0, cooled at 10 K/ps", "note": "Over 13 of 24 sites, with a standard error of about 1.53.", "r²SCAN": 3.1, "HSE06": 2.8, "DD-PBE0": 2.6, "HISS": 1.9, "HSE06, relaxed": 2.8}, {"member": "In:Ga:Zn = 1:2:1, cooled at 10 K/ps", "note": "Over 14 of 24 sites, with a standard error of about 1.07. In r²SCAN the defect would probably ionise first at 1 of them.", "r²SCAN": 1.9, "HSE06": 1.7, "DD-PBE0": 1.6, "HISS": 1.1, "HSE06, relaxed": 1.7}], "agreement": {"margin": 2.16, "all methods": {"on_each_member's_sign": {"agree": 0, "disagree": 0, "too_close_to_tell": 2}, "on_each_pair's_order": {"agree": 0, "disagree": 0, "too_close_to_tell": 1}}, "HSE06 against r²SCAN": {"on_each_member's_sign": {"agree": 1, "disagree": 0, "too_close_to_tell": 1}, "on_each_pair's_order": {"agree": 0, "disagree": 0, "too_close_to_tell": 1}, "mean_difference": -0.25, "mean_absolute_difference_as_percent_of_the_mean_size": 10.0, "mean_absolute_difference_in_changes_between_members_as_percent_of_their_mean_size": null}, "DD-PBE0 against r²SCAN": {"on_each_member's_sign": {"agree": 1, "disagree": 0, "too_close_to_tell": 1}, "on_each_pair's_order": {"agree": 0, "disagree": 0, "too_close_to_tell": 1}, "mean_difference": -0.4, "mean_absolute_difference_as_percent_of_the_mean_size": 16.0, "mean_absolute_difference_in_changes_between_members_as_percent_of_their_mean_size": null}, "HISS against r²SCAN": {"on_each_member's_sign": {"agree": 0, "disagree": 0, "too_close_to_tell": 2}, "on_each_pair's_order": {"agree": 0, "disagree": 0, "too_close_to_tell": 1}, "mean_difference": -1.0, "mean_absolute_difference_as_percent_of_the_mean_size": 40.0, "mean_absolute_difference_in_changes_between_members_as_percent_of_their_mean_size": null}, "HSE06, relaxed against r²SCAN": {"on_each_member's_sign": {"agree": 1, "disagree": 0, "too_close_to_tell": 1}, "on_each_pair's_order": {"agree": 0, "disagree": 0, "too_close_to_tell": 1}, "mean_difference": -0.25, "mean_absolute_difference_as_percent_of_the_mean_size": 10.0, "mean_absolute_difference_in_changes_between_members_as_percent_of_their_mean_size": null}}}]}